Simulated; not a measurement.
{"formula": "La2Pd3", "space_group": "Cmce", "property": "optical response and colour of a metal", "method": {"name": "r²SCAN", "program": "dft", "known_error": "In our tests on 21 metals, its reflectance near 633 nm missed the measured one by 4 percentage points in the median, but by 19 to 28 in copper, TiN and AuAl₂, and in an earlier test by 38 in VN."}, "notes": ["The spectrum is that of independent particles, without local fields or spin–orbit coupling. The free electrons' damping isn't calculated, but taken as 0.1 eV. The transitions between bands are smeared by 0.1 eV, and their lifetimes, which would smooth peaks and dips, are left out.", "A reflectance is a flat surface's at normal incidence, and the colour is that of its mirror reflection in daylight. They and ε are means over polarisations. The film is free-standing and has that mean ε, and the sunlight is AM1.5G. The sphere is far smaller than the wavelength, and a value for a range is a mean over photon energy. The dip is the lowest clear local minimum from 390 to 750 nm, and its place is only rough.", "r²SCAN misplaces the f levels of La, so the transitions from or to them are unreliable.", "The lowest plasmon is taken as the first energy at which ε₁ rises through zero with an ε₂ under 2, or under 5 if that zero is sharp. The strongest peak of energy loss can lie far higher. Over 8 eV ε₁ often grazes zero, so the plasmon can be many eV wide, and another zero could have counted. Its energy hasn't been tested against measurement."], "values": {"unscreened_plasma_energy_of_free_electrons_eV": 2.76, "least_unscreened_plasma_energy_over_polarisations_eV": 2.34, "polarisation_of_plasmon_and_onset": "along c", "lowest_plasmon_eV": 10.05, "interband_onset_eV": null, "reflectance_percent": {"450 nm": 47, "550 nm": 45, "633 nm": 52, "650 nm": 52}, "permittivity_at_633_nm": {"ε1": 1.0, "ε2": 18}, "dip_in_reflectance": {"wavelength_nm": 520, "reflectance_percent": 44}, "interband_ε2": {"0.5 eV": 53, "0.75 eV": 49, "1 eV": 28, "1.25 eV": 20, "1.5 eV": 20, "2 eV": 17, "3 eV": 16, "5 eV": 8.3}, "colour_CIELAB": {"L*": 74, "a*": 5, "b*": 0, "C*": 5}, "sunlight_absorbed_by_an_opaque_piece_percent": 47, "daylight_through_a_10_nm_film_percent": 29, "width_of_hyperbolic_range_eV": 0.0, "absorption_of_a_small_sphere_in_water_um2_per_um3": {"400 to 700 nm": 14, "700 to 1350 nm": 6.1}, "mean_interband_ε2_from_800_to_2500_nm": 33}, "structure": {"cell": {"a": 5.574, "b": 9.296, "c": 8.754}, "sites": [["La", "8f", 0, 0.1558, 0.4045], ["Pd", "4a", 0, 0, 0], ["Pd", "8e", 0.25, 0.3992, 0.25]], "relaxed_in": "r²SCAN", "starting_structure": "a calculated one from the Alexandria database"}, "ground_state": {"method": "r²SCAN", "program": "dft", "energy_above_hull_meV_per_atom": 72, "magnetic_order": "none"}, "notes_on_the_results": {"notes": ["The free electrons' plasma energy is 2.76 eV (2.7 along a, 2.3 along b and 3.1 along c). The plasmon is given for light polarised along c, where the crystal conducts best. That polarisation's ε₁ first rises through zero at 1.25 eV, but with an ε₂ of 16 that is too damped to count as a plasmon. The lowest zero that is sharp, or has little loss, is the plasmon at 10.05 eV.", "For light polarised along c, the ε₂ of the transitions between bands is already over 1 at 0.3 eV, the lowest energy that is looked at, so no onset is given. A clear window, in which it stays under 1 just above the plasmon, is looked for only where the plasmon lies under 5 eV.", "At 633 nm, by axis, ε is −0.49 + 18i along a, 4.1 + 17i along b and −0.54 + 20i along c. Depending on the polarisation, it reflects 53% along a, 48% along b and 54% along c, a contrast of 6 points.", "The absorption of a small sphere of it in water has no strong, clear peak between 0.5 and 5 eV, but rises to 66 μm² per μm³ by 5 eV. The sphere's plasmon needs ε₁ near −3.5 and a small ε₂.", "From 2.86 eV to 3.49 eV, ε₁ is negative for one polarisation and positive for another, and that is the widest of several such stretches. But to count as hyperbolic it has to be larger in size than ε₂ in both, and no such range is 0.05 eV wide. Within that stretch it comes nearest at 3.08 eV, where ε is −3.2 + 15i along a, 4.1 + 20i along b and 1.3 + 13i along c."]}, "run_times": {"this_property": ["r²SCAN single point with independent-particle optics (10 atoms, 288 k-points, 144-point k-mesh for the optics, 219 bands, k·p interpolation between the k-points): 2.6 min on 4 vCPUs (AMD EPYC)."]}}